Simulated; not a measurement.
{"formula": "PtS6Cl2", "space_group": "P-1", "property": "refractive index and optical absorption", "method": {"name": "r²SCAN+rVV10 by independent particles, moved to HSE06's gap, without excitons, local fields, phonons or spin–orbit coupling", "program": "dft", "known_error": "In our tests on 54 crystals with direct gaps over 1.2 eV, it missed the refractive index measured below the gap by 3% on average, while Abbe numbers were about a quarter too high, and absorption near the edge was often only half the measured."}, "notes": ["Local fields would lower the index and the absorption most for light polarised perpendicular to its chains. If p, d or f levels of Pt form a band edge, spin–orbit coupling mixes them, which can brighten a weak or forbidden transition, though not one that parity forbids, and can shrink the spread between polarisations.", "If this gap lies between the filled and the empty d levels of Pt, excitations within that shell can absorb light far below it.", "The onsets share the error of HSE06's gap. We have no test on such crystals, and in our tests on nine compounds of Pd, Pt or Ir without moments, none an oxide, fluoride or chloride, HSE06 missed the measured gap by 0.3 eV on average, either way.", "Coordinates of k are in the reciprocal axes of the conventional cell.", "The remaining notes are on the crystal's structure and ground state.", "In our tests on compounds of Rh, Ir, Pd, Pt or Au with oxygen or a halogen, the gap in r²SCAN+rVV10 was typically 30 to 50% narrower than HSE06's, which may itself be too wide."], "values": {"refractive_index_at_long_wavelengths": 2.39, "electronic_permittivity": 5.72, "refractive_index_at_589_nm": 2.53, "refractive_index_at_589_nm_by_polarisation": {"at 5° from a": 2.15, "at 31° from c": 2.59, "at 54° from b": 2.82}, "birefringence_at_long_wavelengths": 0.582, "birefringence_at_589_nm": 0.675, "abbe_number": null, "onset_of_direct_absorption_at_1_per_μm_eV": 3.01, "onset_above_band_gap_eV": 0.42, "onset_of_direct_absorption_at_10_per_μm_eV": 3.59, "direct_absorption_at_589_nm_per_μm": 0, "efficiency_of_an_ideal_solar_cell_0.5_μm_thick_by_direct_absorption_percent": 4.7}, "structure": {"cell": {"a": 4.236, "b": 7.148, "c": 7.589, "alpha": 64.69, "beta": 83.53, "gamma": 82.63}, "sites": [["Pt", "1a", 0, 0, 0], ["S", "2i", 0.0447, 0.515, 0.7426], ["S", "2i", 0.1478, 0.2356, 0.4857], ["S", "2i", 0.1495, 0.732, 0.2828], ["Cl", "2i", 0.3712, 0.8418, 0.8469]], "relaxed_in": "r²SCAN+rVV10", "starting_structure": "a calculated one from the Open Quantum Materials Database"}, "ground_state": {"method": "r²SCAN+rVV10", "program": "dft", "energy_above_hull_meV_per_atom": 63, "magnetic_order": "none"}, "notes_on_the_results": {"notes": ["Every transition is moved up by 0.87 eV, which makes the least direct gap 2.63 eV, as in HSE06. The band gap in HSE06 is 2.58 eV, and without phonons nothing is absorbed between the two.", "The transition across r²SCAN+rVV10's least direct gap, at the zone-boundary point k = (0.5, 0.5, 0.5), is forbidden or nearly so: its Kane energy 2|p|²/m is under 0.01 eV. The first transition at that point whose mean Kane energy is 1 eV or more lies 1.22 eV higher.", "Direct absorption that is under 1 per μm, but can still matter in a thick piece, begins at the least direct gap of 2.63 eV.", "Some polarisation reaches 1 per μm at 2.95 eV, and at 3.12 eV all of them do, a spread of 0.16 eV. The first polarisation lies at 24° from c and the last at 44° from a, 76° apart.", "Up to 10 eV, the mean ε₂, smoothed by 0.1 eV, has a peak of 8.4 at 5.3 eV.", "The mean index rises by 0.1311 from 656 to 486 nm, for an Abbe number of 11.7, which doesn't count, since the crystal absorbs at or near those wavelengths.", "Sunlight (AM1.5G) offers 5.2 mA/cm² above the band gap of 2.58 eV, of which a film 500 nm thick on a mirror, with no reflection at its front, absorbs 2.3. With only the radiative loss of a perfect absorber with that gap, a film's efficiency would be 4.7%."]}, "run_times": {"this_property": ["HSE06 single point with band energies (9 atoms, 48 k-points, bands at 6 k-points): 15 s on 16 vCPUs (Intel Xeon).", "r²SCAN+rVV10 single point with independent-particle optics (9 atoms, 96 k-points, 78 bands, k·p interpolation between the k-points): 75 s on 4 vCPUs (Intel Xeon).", "r²SCAN+rVV10 single point with independent-particle optics (9 atoms, 96 k-points, 1 k-point for the optics, 21 empty bands): 35 s on 4 vCPUs (Intel Xeon).", "Together these used 11 vCPU-minutes."]}}